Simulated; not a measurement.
{"formula": "Hf0.233Sm0.767N", "space_group": "Fm-3m", "property": "random alloy", "of": {"alloy": "Hf1-xSmxN", "x": 0.767}, "method": {"name": "r²SCAN on a special quasirandom cell of 60 atoms, at 0 K and without the entropy of mixing", "program": "Our DFT code, and icet 4.0 for the arrangement", "known_error": "We have no test on such alloys, and in our tests on eight alloys of two metals, the mixing energy missed the measured or fitted one by 17 meV per atom on average, and by 48 in Cu–Au."}, "notes": ["Hf and Sm differ by an odd number of valence electrons. The cell has no spin and no defect to compensate that, where a real alloy may trap or compensate its carriers.", "The distances are means over each shared site's 6 nearest atoms.", "Sm is calculated as trivalent, with its 4f electrons held in the core, so their moment and levels are left out. Its PAW file is pslibrary's, regenerated with an added f projector that was set by agreement with VASP."], "values": {"mixing_energy_meV_per_atom": -15.5, "interaction_parameter_eV_per_shared_site": -0.174, "formation_energy_eV_per_atom": -1.787, "density_g_per_cm3": 9.51, "volume_Å3_per_atom": 14.93, "volume_above_vegards_law_percent": -0.4, "mean_nearest_neighbour_distances_Å": {"Hf–N": 2.33, "Sm–N": 2.51}}, "structure": {"cell": {"a": 4.925}, "sites": [[{"Hf": 0.233, "Sm": 0.767}, "4a", 0, 0, 0], ["N", "4b", 0.5, 0.5, 0.5]], "relaxed_in": "r²SCAN", "starting_structure": "one between the relaxed HfN and SmN, both begun in the structure of HfN, which is a measured one from the Crystallography Open Database"}, "ground_state": {"method": "r²SCAN", "program": "our DFT code", "energy_above_hull_meV_per_atom": 20}, "notes_on_the_results": {"notes": ["The cell has no gap in r²SCAN, so HSE06 wasn't run.", "Among measured and predicted phases the hull is of SmN (Fm-3m) and SmHfN2 (R-3m), and lies 36 meV per atom below the end members in this structure, from which the mixing energy is taken.", "The mixing energy takes the end members on the cell's own k-points, and would be −15.9 meV per atom with them on their usual meshes. In our tests on small cells of metals, the k-points left errors of up to 4 meV per atom in the mixing energy.", "These calculations leave false steps in volume: in our tests on insulators it was about 2% too large with Pr or Nd and 1 to 2% too small with Dy to Tm, against about 0.5% too large with La, Y or Lu. So the end members' difference in size, and the mixing energy that comes from it, can be far off where that difference is small.", "Neither end member was found to have moments outside the 4f shells of Sm, which are held in the core, and the cell was calculated without spin. Another cell, which was started with parallel spins on Hf, gave a mixing energy of −15.5 meV per atom, at x = 0.767.", "The structure is the supercell's average, in HfN's symmetry, and the atoms lie up to 0.28 Å from its sites. A learned potential took the relaxation's first steps, and DFT finished it.", "The formation energy is relative to hcp Hf, rhombohedral Sm (with weak antiferromagnetic 5d moments in r²SCAN; another order or stacking of that metal may lie slightly lower) and N₂ molecules.", "Formation energies here have false steps from one lanthanide to the next. The steps are smaller in alloys. These calculations overstate the lanthanides' contraction."]}, "run_times": {"this_property": ["Our DFT code, r²SCAN single point, 4 runs (2 atoms): from 2 s (13×13×13 k-mesh, light settings) to 3 s (13×13×13 k-mesh, spin-polarised, light settings) on 4 vCPUs, summing to 10 s.", "Our DFT code, r²SCAN relaxation, 2 runs (2 atoms): 6 s (21×21×21 k-mesh, 2 steps) and 7 s (16×16×16 k-mesh, 5 steps) on 4 vCPUs (Intel Xeon).", "Our DFT code, r²SCAN single point with band energies (2 atoms, 12×12×12 k-mesh, bands at 298 k-points): 8 s on 4 vCPUs (Intel Xeon Platinum 8259CL).", "Our DFT code, r²SCAN single point with density of states (2 atoms, 18×18×18 k-mesh): 8 s on 4 vCPUs (Intel Xeon Platinum 8175M).", "Our DFT code, r²SCAN+SOC single point with density of states (2 atoms, 18×18×18 k-mesh): 8 s on 4 vCPUs (AMD EPYC 9R45).", "The learned potential PET-OMat, first guess at the structure, which DFT may not use (2 atoms): 5 s on 4 vCPUs (AMD EPYC).", "Our DFT code, r²SCAN single point, 7 runs (2 atoms): from 3 s (7×7×7 k-mesh, spin-polarised, light settings) to 42 s (3,600 k-points) on 4 vCPUs (Intel Xeon), summing to 1.7 min.", "Our DFT code, r²SCAN single point, 2 runs (60 atoms, 120 k-points): 2.8 to 3.3 min each on 16 vCPUs (Intel Xeon).", "Our DFT code, r²SCAN relaxation (2 atoms, 8×8×8 k-mesh, 5 steps): 5 s on 4 vCPUs (Intel Xeon).", "Our DFT code, r²SCAN relaxation, 3 runs (60 atoms, 60 k-points): from 3.8 min (5 steps) to 6.4 min (spin-polarised, 4 steps) on 16 vCPUs (Intel Xeon), summing to 16 min.", "Our DFT code, r²SCAN single point with band energies, 3 runs (2 atoms, 9×9×9 k-mesh): from 3 s (bands at 13 k-points) to 4 s (bands at 133 k-points) on 4 vCPUs (Intel Xeon), summing to 10 s.", "The learned potential PET-OMat, relaxations of the shaken end members, with the choice of their supercell (60 atoms): 22 s on 4 vCPUs (AMD EPYC).", "icet and the learned potential PET-OMat, search for a special quasirandom structure, and its relaxation to start DFT from (60 atoms): 18 s on 4 vCPUs (AMD EPYC).", "Together these used 6.2 vCPU-hours.", "Of these, the runs added for a random alloy's supercell (methods run: r²SCAN, a learned potential) used 6.2 vCPU-hours.", "A calculation may also rest on runs that weren't added for it.", "Its runs, timed or not, include those on its pure end members."]}}